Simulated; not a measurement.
{"formula": "SrFeGe", "space_group": "P4/nmm", "property": "orbital make-up of the electronic states", "method": {"name": "r²SCAN, with Löwdin's projections of the states", "program": "our DFT code", "known_error": "In our tests on 61 crystals, our DFT code and VASP agreed within 0.05 eV on a centre and 1 point on a share nine times in ten, but another choice of orbitals often changes a share by 10 to 60% of itself, and typically moves a centre by 0.1 eV, or by 0.3 for an early metal's d and 0.7 for a metal's p."}, "notes": ["Our DFT code projects the states on free atoms' orbitals, made orthogonal by Löwdin's method, and our own script averages over energy, so counts and shares are approximate.", "A shell's centre is the mean energy of the middle 80% of its filled states, over all its element's atoms, and its marks are the means around their 10% and 90% points. Its count includes its share of the bonds, so a formally empty shell has one too.", "Energies are from the Fermi level, and states are counted down to −12 eV, or −17 for Ge 4s and Ge 4p. A shell may have gaps between its marks, so its centre is a mean and needn't be a level. Weight in a distant band can pull a mark far out, and the centre too.", "Densities of states are of both spins, and are converged to about 5%, except beside narrow peaks and in dips. Those at the Fermi level are averaged over about 0.1 eV, so beside a steep edge they take in its tail.", "The rest of the states lies in shells that aren't named, such as most elements' outer s, or in no orbital, as between the atoms. Most metals' empty p shells aren't projected on, so their neighbours' counts and shares take in part of that weight.", "The empty d shell of Sr is projected on for the shares, and not for the counts.", "The d shell of Sr is wide enough to take in part of the neighbours' states, so its weight at the Fermi level can be too high.", "The remaining notes are on the crystal's structure and ground state.", "r²SCAN puts the magnetic metals Cr, Fe and Co too low in energy beside many of their compounds, so one that has been made can seem unstable, most of all where that element is among its competing phases.", "r²SCAN can give a metal moments that are too large, or that the real one lacks, and can choose the wrong order."], "caution": "The crystal's structure or ground state is in some doubt; see the notes after the results.", "structure": {"origin_choice": 2, "cell": {"a": 4.317, "c": 7.321}, "sites": [["Sr", "2c", 0.25, 0.25, 0.3234], ["Fe", "2a", 0.75, 0.25, 0], ["Ge", "2c", 0.25, 0.25, 0.8128]], "relaxed_in": "r²SCAN", "starting_structure": "a guess, made by putting other elements into a known structure and scaling its cell"}, "values": {"filled_shells": {"Fe 3d": {"electrons_per_atom": 6.7, "centre_eV": -2.61, "lower_mark_eV": -4.0, "upper_mark_eV": -0.4}, "Ge 4s": {"electrons_per_atom": 1.6, "centre_eV": -8.45, "lower_mark_eV": -9.3, "upper_mark_eV": -5.3}, "Ge 4p": {"electrons_per_atom": 3.9, "centre_eV": -2.19, "lower_mark_eV": -4.1, "upper_mark_eV": -0.6}}, "states_at_the_fermi_level_per_eV_per_atom": 0.047, "mean_states_per_eV_per_atom_in_ranges_from_the_fermi_level": {"−1.5 to 0 eV": 0.86, "−0.3 to 0 eV": 0.5, "0 to 0.3 eV": 0.032, "0 to 1.5 eV": 0.71}, "shares_at_the_fermi_level_percent": {"Ge 4p": 32, "Fe 3d": 32, "Sr 4d": 28, "Ge 4s": 1, "the rest": 7}, "states_at_the_fermi_level_per_eV_per_atom_of_its_element": {"Sr 4d": 0.039, "Fe 3d": 0.044, "Ge 4s": 0.001, "Ge 4p": 0.045}}, "ground_state": {"method": "r²SCAN", "program": "our DFT code", "energy_above_hull_meV_per_atom": 160, "magnetic_order": "antiferromagnetic"}, "notes_on_the_results": {"notes": ["Within 1.5 eV of the Fermi level the density of states, per eV and atom and averaged over about 0.1 eV, is highest (1.69) at −0.35 eV. It stays above half of that from −0.58 to −0.23 eV. Within 1.5 eV of the Fermi level it is lowest (0.028) at +0.10 eV.", "The remaining notes are on the crystal's structure and ground state.", "In its magnetic order, a distortion strains the crystal by up to 1.4%, which is averaged out in the structure that is given."]}, "run_times": {"this_property": ["Our DFT code, r²SCAN single point with density of states, 2 runs (12 atoms, 7×7×7 k-mesh, 12×12×12 k-mesh for the density of states, spin-polarised): 1.7 to 1.8 min each on 16 vCPUs (AMD EPYC).", "Of these, the runs added for the analysis of the shells (methods run: r²SCAN) used 27 vCPU-minutes.", "Of these, the runs added for the analysis of the Fermi level (methods run: r²SCAN) used 29 vCPU-minutes.", "A calculation may also rest on runs that weren't added for it."]}}